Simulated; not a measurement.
{"pair": "N–Pb", "atomic_numbers": [7, 82], "series": ["Short-range repulsion between N and another atom", "Short-range repulsion between Pb and another atom"], "about": "The energy of two neutral atoms as they're pushed together, over that of the separate atoms in the same method. It sets how an ion scatters and slows in plasma etching, sputtering and implantation. Each value is that of the lowest electronic state found with the nuclei at rest. A real collision can be too fast to stay in that state, and can eject electrons, and in a solid the neighbours change the last few eV.", "method": "All-electron calculations in PySCF, spin-unrestricted, with scalar relativity (spin-free X2C), Gaussian nuclei, density fitting and no spin–orbit coupling. The basis is Dyall's uncontracted all-electron triple-zeta one, to which we added even-tempered diffuse functions, and d and f functions in its gaps. It has no counterpoise correction. Of the functionals, r²SCAN is the main one, and only ωB97M-V has a term for dispersion.", "search": "At each distance r²SCAN searched the spins and the numbers of filled σ, π, δ and φ orbitals, in the like double-zeta basis, with real orbitals and the symmetry C2v. It moved one electron at a time, tried the neighbouring distances' configurations and orbitals, and tried opposite spins on the two atoms. The other methods ranked up to twelve of its configurations within 2 eV of its lowest, in that basis. Its own lowest few and each of theirs were then run in the triple-zeta basis, where each method gives its lowest. They all start from r²SCAN's orbitals, so they can miss a state that it puts higher or lacks, as where Hartree–Fock would part the two spins further, or slide into another of the same symmetry. No solution's stability was tested, so one may be a saddle point, and too high. For each free atom, up to eight within 2 eV were run in every method. A d-block atom was also run from every high-spin filling of its s and d orbitals, and of their hybrids. Under about 100 eV, Hartree–Fock then made a like search of its own for the pair, and gives the lower of its two results. MP2 and CCSD(T) weren't run on that search's states.", "correlated_methods": "CCSD(T) is unrestricted MP2 in the triple-zeta basis, plus the difference between CCSD(T) and MP2 in the double-zeta one, without its highest empty orbitals. For the pair it's the lowest over the configurations that are lowest in r²SCAN, ωB97M-V or MP2. A run with an amplitude over 0.6 has broken down, and isn't counted, for the pair or for an atom. CCSD(T) also needs the same Hartree–Fock determinant in both bases. So under 100 eV it isn't given where a jump in the difference between their MP2 correlation energies suggests otherwise, as at about 0.2% of points. MP2 and CCSD(T) correlate the outer 25 of the 89 electrons, and are given only at distances where a gap still lies between those and the rest. In MP2 tests of four heavy pairs that freeze shallow shells, that raised the repulsion by up to 4% at 20 to 110 eV, and by up to 16% at a few eV.", "formulas": "ZBL, Kr–C and Molière aren't calculations of this pair. They're the general screened Coulomb formulas that simulators of sputtering and implantation use, with the last two on Firsov's screening length, as in SDTrimSP's manual (Mutzke et al., report IPP 2019-02).", "numerical_checks": "A sample of 89 pairs was searched again, about twice as widely. Atoms with open d shells are the hardest to search, and there is one such atom in 39 of those pairs, and two in 14. Of the sample's 1845 distances, the second search was over 0.05 eV lower at 5 (at worst by 0.08 eV, for Mg–La at 2.2 Å, or 4% of its energy of 2.11 eV), and the first at 4 (at worst by 0.12 eV, for Br–Zr at 2 Å, or 7.1% of its energy of -1.67 eV). At 24 test geometries of 12 pairs, a much finer grid, exact integrals on the same density, and dropping fewer nearly dependent functions each moved r²SCAN's repulsion by at most 0.004 eV, and at most 0.7%.", "lab_check": "This sort of pair hasn't been checked against measurements, which we have only for pairs of noble gases. Pairs of noble gases missed our check against 26 curves of 14 pairs, which were fitted to the scattering of fast beams between 1954 and 1974, and mostly come from one review (Leonas, Sov. Phys. Usp. 15, 266 (1973)). At the middles of those curves, from 0.4 to 78 eV, r²SCAN's closest approach is off by a mean 5.4% (the mark was 5%, the signed mean is +3.7% and the worst 13%), CCSD(T)'s by 5.4% and the ZBL formula's by 9.7%. In its changes between pairs, of a mean 0.61 Å, r²SCAN is off by 21% (the mark was a third), with the right sign in 219 of the 222 over 0.1 Å.", "doubts": ["All the methods lack spin–orbit coupling, which is strong in Pb. In rough tests of six pairs with W, Pt, Pb or Bi (smeared r²SCAN without spin, in the double-zeta basis), it raised the repulsion by 8 to 48% at 2 to 5 eV, and moved it by up to 5% near 35 eV, and by at most 0.6% over 200 eV. So the last few eV are probably too low, and the free atom's spin needn't be the real one's.", "Some of these results are doubtful; see the notes after them."], "free_atoms_in_r²SCAN": {"N": {"spin": 3, "highest_filled_level_eV": -8.89}, "Pb": {"spin": 2, "highest_filled_level_eV": -4.2}}, "energies_eV": [{"distance_Å": 0.2, "r²SCAN": 9045.6, "LDA": 9035.7, "PBE0": 9043.1, "ωB97M-V": 9044.8, "Hartree–Fock": 9046.7, "ZBL": 10039.0, "Kr–C": 9307.9, "Molière": 9097.0}, {"distance_Å": 0.25, "r²SCAN": 5634.7, "LDA": 5624.4, "PBE0": 5633.2, "ωB97M-V": 5635.2, "Hartree–Fock": 5640.5, "ZBL": 6169.5, "Kr–C": 5714.2, "Molière": 5741.0}, {"distance_Å": 0.3, "r²SCAN": 3669.7, "LDA": 3661.2, "PBE0": 3668.4, "ωB97M-V": 3669.8, "Hartree–Fock": 3674.3, "MP2": 3670.5, "CCSD(T)": 3671.0, "ZBL": 4014.6, "Kr–C": 3714.2, "Molière": 3871.5}, {"distance_Å": 0.35, "r²SCAN": 2478.7, "LDA": 2471.4, "PBE0": 2477.6, "ωB97M-V": 2478.6, "Hartree–Fock": 2482.3, "MP2": 2478.9, "CCSD(T)": 2479.3, "ZBL": 2725.7, "Kr–C": 2514.7, "Molière": 2731.7}, {"distance_Å": 0.4, "r²SCAN": 1739.4, "LDA": 1732.8, "PBE0": 1738.5, "ωB97M-V": 1739.4, "Hartree–Fock": 1743.0, "MP2": 1739.9, "CCSD(T)": 1740.2, "ZBL": 1913.1, "Kr–C": 1756.6, "Molière": 1989.5}, {"distance_Å": 0.45, "r²SCAN": 1257.3, "LDA": 1251.1, "PBE0": 1256.4, "ωB97M-V": 1257.3, "Hartree–Fock": 1261.0, "MP2": 1257.9, "CCSD(T)": 1258.2, "ZBL": 1379.1, "Kr–C": 1258.1, "Molière": 1482.4}, {"distance_Å": 0.5, "r²SCAN": 926.1, "LDA": 920.2, "PBE0": 925.2, "ωB97M-V": 926.0, "Hartree–Fock": 929.6, "MP2": 926.7, "CCSD(T)": 927.0, "ZBL": 1016.2, "Kr–C": 920.1, "Molière": 1123.3}, {"distance_Å": 0.6, "r²SCAN": 519.4, "LDA": 514.3, "PBE0": 518.5, "ωB97M-V": 519.2, "Hartree–Fock": 522.6, "MP2": 519.6, "CCSD(T)": 520.0, "ZBL": 581.0, "Kr–C": 517.4, "Molière": 668.3}, {"distance_Å": 0.7, "r²SCAN": 303.0, "LDA": 298.6, "PBE0": 302.3, "ωB97M-V": 302.8, "Hartree–Fock": 306.4, "MP2": 303.0, "CCSD(T)": 303.5, "ZBL": 349.9, "Kr–C": 306.6, "Molière": 410.7}, {"distance_Å": 0.8, "r²SCAN": 183.5, "LDA": 179.7, "PBE0": 183.0, "ωB97M-V": 183.4, "Hartree–Fock": 187.2, "MP2": 183.3, "CCSD(T)": 184.0, "ZBL": 219.1, "Kr–C": 188.9, "Molière": 258.1}, {"distance_Å": 0.9, "r²SCAN": 113.7, "LDA": 110.4, "PBE0": 113.3, "ωB97M-V": 113.7, "Hartree–Fock": 117.9, "MP2": 113.6, "CCSD(T)": 114.3, "ZBL": 141.3, "Kr–C": 119.8, "Molière": 164.9}, {"distance_Å": 1.0, "r²SCAN": 71.0, "LDA": 67.97, "PBE0": 70.67, "ωB97M-V": 70.98, "Hartree–Fock": 75.43, "MP2": 70.54, "CCSD(T)": 71.42, "ZBL": 93.4, "Kr–C": 77.69, "Molière": 106.7}, {"distance_Å": 1.1, "r²SCAN": 43.79, "LDA": 41.07, "PBE0": 43.56, "ωB97M-V": 43.82, "Hartree–Fock": 48.3, "MP2": 43.23, "CCSD(T)": 44.14, "ZBL": 63.03, "Kr–C": 51.24, "Molière": 69.71}, {"distance_Å": 1.2, "r²SCAN": 26.21, "LDA": 23.77, "PBE0": 26.07, "ωB97M-V": 26.29, "Hartree–Fock": 30.69, "MP2": 25.64, "CCSD(T)": 26.49, "ZBL": 43.31, "Kr–C": 34.24, "Molière": 45.94}, {"distance_Å": 1.3, "r²SCAN": 14.86, "LDA": 12.66, "PBE0": 14.79, "ωB97M-V": 14.98, "Hartree–Fock": 19.25, "MP2": 14.36, "CCSD(T)": 15.08, "ZBL": 30.26, "Kr–C": 23.12, "Molière": 30.48}, {"distance_Å": 1.4, "r²SCAN": 7.623, "LDA": 5.625, "PBE0": 7.608, "ωB97M-V": 7.773, "Hartree–Fock": 11.87, "MP2": 7.309, "CCSD(T)": 7.808, "ZBL": 21.45, "Kr–C": 15.74, "Molière": 20.35}, {"distance_Å": 1.5, "r²SCAN": 3.114, "LDA": 1.273, "PBE0": 3.137, "ωB97M-V": 3.286, "Hartree–Fock": 7.18, "MP2": 3.026, "CCSD(T)": 3.27, "ZBL": 15.42, "Kr–C": 10.78, "Molière": 13.65}, {"distance_Å": 1.6, "r²SCAN": 0.403, "LDA": -1.313, "PBE0": 0.456, "ωB97M-V": 0.59, "Hartree–Fock": 4.282, "MP2": 0.575, "CCSD(T)": 0.545, "ZBL": 11.23, "Kr–C": 7.43, "Molière": 9.202}, {"distance_Å": 1.8, "r²SCAN": -1.899, "LDA": -3.436, "PBE0": -1.795, "ωB97M-V": -1.681, "Hartree–Fock": 1.523, "MP2": -1.113, "CCSD(T)": -1.725, "ZBL": 6.16, "Kr–C": 3.574, "Molière": 4.227}, {"distance_Å": 2.0, "r²SCAN": -2.259, "LDA": -3.579, "PBE0": -2.206, "ωB97M-V": -2.126, "Hartree–Fock": 0.345, "MP2": -1.404, "CCSD(T)": -2.06, "ZBL": 3.514, "Kr–C": 1.743, "Molière": 1.966}], "closest_approach": {"about": "The turning point of a head-on collision with that energy in the centre-of-mass frame, by interpolating each method's energies.", "values": [{"energy_eV": 1, "distance_Å": {"r²SCAN": 1.572, "LDA": 1.508, "PBE0": 1.574, "ωB97M-V": 1.58, "Hartree–Fock": 1.865, "MP2": 1.576, "CCSD(T)": 1.578, "ZBL": 2.491, "Kr–C": 2.157, "Molière": 2.179}, "formulas'_errors_in_%_of_r²SCAN's_distance": {"ZBL": 58.5, "Kr–C": 37.2, "Molière": 38.6}, "of_the_methods_but_Hartree–Fock": {"spread_in_%_of_r²SCAN's_distance": 4.5, "against_ZBL": "all stop the atoms closer together"}}, {"energy_eV": 3, "distance_Å": {"r²SCAN": 1.503, "LDA": 1.454, "PBE0": 1.504, "ωB97M-V": 1.508, "Hartree–Fock": 1.671, "MP2": 1.501, "CCSD(T)": 1.508, "ZBL": 2.059, "Kr–C": 1.848, "Molière": 1.889}, "formulas'_errors_in_%_of_r²SCAN's_distance": {"ZBL": 36.9, "Kr–C": 23.0, "Molière": 25.7}, "of_the_methods_but_Hartree–Fock": {"spread_in_%_of_r²SCAN's_distance": 3.6, "against_ZBL": "all stop the atoms closer together"}}, {"energy_eV": 10, "distance_Å": {"r²SCAN": 1.362, "LDA": 1.333, "PBE0": 1.361, "ωB97M-V": 1.364, "Hartree–Fock": 1.434, "MP2": 1.356, "CCSD(T)": 1.365, "ZBL": 1.638, "Kr–C": 1.52, "Molière": 1.579}, "formulas'_errors_in_%_of_r²SCAN's_distance": {"ZBL": 20.3, "Kr–C": 11.6, "Molière": 15.9}, "of_the_methods_but_Hartree–Fock": {"spread_in_%_of_r²SCAN's_distance": 2.4, "against_ZBL": "all stop the atoms closer together"}}, {"energy_eV": 30, "distance_Å": {"r²SCAN": 1.174, "LDA": 1.159, "PBE0": 1.173, "ωB97M-V": 1.175, "Hartree–Fock": 1.205, "MP2": 1.171, "CCSD(T)": 1.176, "ZBL": 1.302, "Kr–C": 1.233, "Molière": 1.304}, "formulas'_errors_in_%_of_r²SCAN's_distance": {"ZBL": 10.9, "Kr–C": 5.0, "Molière": 11.0}, "of_the_methods_but_Hartree–Fock": {"spread_in_%_of_r²SCAN's_distance": 1.5, "against_ZBL": "all stop the atoms closer together"}}, {"energy_eV": 100, "distance_Å": {"r²SCAN": 0.927, "LDA": 0.92, "PBE0": 0.926, "ωB97M-V": 0.927, "Hartree–Fock": 0.937, "MP2": 0.927, "CCSD(T)": 0.928, "ZBL": 0.983, "Kr–C": 0.941, "Molière": 1.015}, "formulas'_errors_in_%_of_r²SCAN's_distance": {"ZBL": 6.0, "Kr–C": 1.5, "Molière": 9.5}, "of_the_methods_but_Hartree–Fock": {"spread_in_%_of_r²SCAN's_distance": 0.9, "against_ZBL": "all stop the atoms closer together"}}, {"energy_eV": 300, "distance_Å": {"r²SCAN": 0.702, "LDA": 0.699, "PBE0": 0.701, "ωB97M-V": 0.702, "Hartree–Fock": 0.704, "MP2": 0.702, "CCSD(T)": 0.702, "ZBL": 0.732, "Kr–C": 0.704, "Molière": 0.767}, "formulas'_errors_in_%_of_r²SCAN's_distance": {"ZBL": 4.3, "Kr–C": 0.3, "Molière": 9.3}, "of_the_methods_but_Hartree–Fock": {"spread_in_%_of_r²SCAN's_distance": 0.4, "against_ZBL": "all stop the atoms closer together"}}, {"energy_eV": 1000, "distance_Å": {"r²SCAN": 0.4873, "LDA": 0.4863, "PBE0": 0.4871, "ωB97M-V": 0.4873, "Hartree–Fock": 0.4879, "MP2": 0.4874, "CCSD(T)": 0.4874, "ZBL": 0.503, "Kr–C": 0.4864, "Molière": 0.522}, "formulas'_errors_in_%_of_r²SCAN's_distance": {"ZBL": 3.2, "Kr–C": -0.2, "Molière": 7.1}, "of_the_methods_but_Hartree–Fock": {"spread_in_%_of_r²SCAN's_distance": 0.2, "against_ZBL": "all stop the atoms closer together"}}, {"energy_eV": 3000, "distance_Å": {"r²SCAN": 0.3251, "LDA": 0.3248, "PBE0": 0.325, "ωB97M-V": 0.3251, "Hartree–Fock": 0.3252, "MP2": 0.325, "CCSD(T)": 0.325, "ZBL": 0.3372, "Kr–C": 0.3268, "Molière": 0.336}, "formulas'_errors_in_%_of_r²SCAN's_distance": {"ZBL": 3.7, "Kr–C": 0.5, "Molière": 3.4}, "of_the_methods_but_Hartree–Fock": {"spread_in_%_of_r²SCAN's_distance": 0.1, "against_ZBL": "all stop the atoms closer together"}}]}, "momentum_transfer_cross_section": {"about": "The classical scattering integral of 1 − cos θ over the impact area, at that energy in the centre-of-mass frame, by our own quadrature. A calculated curve counts only where it's positive, so the pair's attraction is left out. The nuclear stopping is the energy that the moving atom loses to one at rest, integrated over the impact area, and so is that area times half its loss in a head-on collision. It's for the elements' mean masses, and leaves out electronic stopping.", "values": [{"energy_eV": 100, "area_Å²": {"r²SCAN": 3.19, "LDA": 3.14, "PBE0": 3.19, "ωB97M-V": 3.19, "Hartree–Fock": 3.26, "MP2": 3.18, "CCSD(T)": 3.2, "ZBL": 3.62, "Kr–C": 3.3, "Molière": 3.79}, "formulas'_errors_in_%_of_r²SCAN's_area": {"ZBL": 13.2, "Kr–C": 3.5, "Molière": 18.7}, "nuclear_stopping": {"N on Pb": {"energy_in_the_laboratory_eV": 107, "eV_Å²": {"r²SCAN": 40.4, "ZBL": 45.8}}, "Pb on N": {"energy_in_the_laboratory_eV": 1579, "eV_Å²": {"r²SCAN": 598.0, "ZBL": 677.0}}}}, {"energy_eV": 300, "area_Å²": {"r²SCAN": 1.9, "LDA": 1.89, "PBE0": 1.9, "ωB97M-V": 1.9, "Hartree–Fock": 1.91, "MP2": 1.9, "CCSD(T)": 1.91, "ZBL": 2.07, "Kr–C": 1.91, "Molière": 2.26}, "formulas'_errors_in_%_of_r²SCAN's_area": {"ZBL": 8.9, "Kr–C": 0.6, "Molière": 18.8}, "nuclear_stopping": {"N on Pb": {"energy_in_the_laboratory_eV": 320, "eV_Å²": {"r²SCAN": 72.3, "ZBL": 78.7}}, "Pb on N": {"energy_in_the_laboratory_eV": 4738, "eV_Å²": {"r²SCAN": 1070.0, "ZBL": 1160.0}}}}, {"energy_eV": 1000, "area_Å²": {"r²SCAN": 0.96, "LDA": 0.956, "PBE0": 0.96, "ωB97M-V": 0.96, "Hartree–Fock": 0.962, "MP2": 0.961, "CCSD(T)": 0.961, "ZBL": 1.02, "Kr–C": 0.954, "Molière": 1.12}, "formulas'_errors_in_%_of_r²SCAN's_area": {"ZBL": 6.5, "Kr–C": -0.7, "Molière": 16.8}, "nuclear_stopping": {"N on Pb": {"energy_in_the_laboratory_eV": 1068, "eV_Å²": {"r²SCAN": 122.0, "ZBL": 130.0}}, "Pb on N": {"energy_in_the_laboratory_eV": 15793, "eV_Å²": {"r²SCAN": 1800.0, "ZBL": 1920.0}}}}, {"energy_eV": 3000, "area_Å²": {"r²SCAN": 0.454, "LDA": 0.453, "PBE0": 0.453, "ωB97M-V": 0.454, "Hartree–Fock": 0.454, "MP2": 0.454, "CCSD(T)": 0.454, "ZBL": 0.485, "Kr–C": 0.455, "Molière": 0.504}, "formulas'_errors_in_%_of_r²SCAN's_area": {"ZBL": 6.9, "Kr–C": 0.4, "Molière": 11.2}, "nuclear_stopping": {"N on Pb": {"energy_in_the_laboratory_eV": 3203, "eV_Å²": {"r²SCAN": 172.0, "ZBL": 184.0}}, "Pb on N": {"energy_in_the_laboratory_eV": 47378, "eV_Å²": {"r²SCAN": 2550.0, "ZBL": 2720.0}}}}]}, "electronic_states": {"about": "In r²SCAN. The screening is the energy as a share of the bare nuclei's repulsion. The spin is the excess of electrons with one spin over those with the other, or 2S. Where S² is well over S(S + 1), the determinant mixes several spin states, and its spin needn't be the true ground state's. Other methods' spins are given where their lowest configuration's differs. A dipole is positive if the second atom's end is. The next configuration's energy is over the lowest's, and is given only where one that was run lies within 1 eV. It has to differ in its numbers of σ, π, δ or φ electrons, or of doubly filled orbitals.", "values": [{"distance_Å": 0.2, "screening": 0.219, "electrons": "33 σ, 36 π, 16 δ, 4 φ", "spin": 1, "S²": 0.75, "highest_filled_level_eV": -2.49, "dipole_D": 1.41, "next_configuration_eV": 0.46, "starts_tried": 8}, {"distance_Å": 0.25, "screening": 0.17, "electrons": "33 σ, 36 π, 16 δ, 4 φ", "spin": 1, "S²": 0.76, "highest_filled_level_eV": -2.5, "dipole_D": 1.66, "next_configuration_eV": 0.37, "starts_tried": 10}, {"distance_Å": 0.3, "screening": 0.133, "electrons": "33 σ, 36 π, 16 δ, 4 φ", "spin": 1, "S²": 0.75, "highest_filled_level_eV": -2.33, "dipole_D": 1.57, "next_configuration_eV": 0.52, "starts_tried": 8}, {"distance_Å": 0.35, "screening": 0.105, "electrons": "33 σ, 36 π, 16 δ, 4 φ", "spin": 1, "S²": 0.75, "highest_filled_level_eV": -2.4, "dipole_D": 2.91, "next_configuration_eV": 0.8, "starts_tried": 8}, {"distance_Å": 0.4, "screening": 0.0842, "electrons": "33 σ, 36 π, 16 δ, 4 φ", "spin": 1, "S²": 0.75, "highest_filled_level_eV": -2.72, "dipole_D": 3.55, "starts_tried": 8}, {"distance_Å": 0.45, "screening": 0.0685, "electrons": "33 σ, 36 π, 16 δ, 4 φ", "spin": 1, "S²": 0.76, "highest_filled_level_eV": -3.12, "dipole_D": 3.44, "starts_tried": 6}, {"distance_Å": 0.5, "screening": 0.056, "electrons": "33 σ, 36 π, 16 δ, 4 φ", "spin": 1, "S²": 0.76, "highest_filled_level_eV": -3.22, "dipole_D": 3.46, "starts_tried": 6}, {"distance_Å": 0.6, "screening": 0.0377, "electrons": "33 σ, 36 π, 16 δ, 4 φ", "spin": 1, "S²": 0.76, "highest_filled_level_eV": -2.96, "dipole_D": 3.42, "starts_tried": 6}, {"distance_Å": 0.7, "screening": 0.0257, "electrons": "33 σ, 36 π, 16 δ, 4 φ", "spin": 1, "S²": 0.75, "highest_filled_level_eV": -2.52, "dipole_D": 3.53, "next_configuration_eV": 0.85, "starts_tried": 8}, {"distance_Å": 0.8, "screening": 0.0178, "electrons": "32 σ, 37 π, 16 δ, 4 φ", "spin": 1, "S²": 0.75, "highest_filled_level_eV": -1.37, "dipole_D": -0.86, "next_configuration_eV": 0.08, "starts_tried": 8}, {"distance_Å": 0.9, "screening": 0.0124, "electrons": "32 σ, 37 π, 16 δ, 4 φ", "spin": 1, "S²": 0.75, "highest_filled_level_eV": -1.61, "dipole_D": -0.75, "next_configuration_eV": 0.2, "starts_tried": 8}, {"distance_Å": 1.0, "screening": 0.00859, "electrons": "33 σ, 36 π, 16 δ, 4 φ", "spin": 1, "S²": 0.75, "highest_filled_level_eV": -2.16, "dipole_D": -2.7, "next_configuration_eV": 0.45, "starts_tried": 6}, {"distance_Å": 1.1, "screening": 0.00583, "electrons": "33 σ, 36 π, 16 δ, 4 φ", "spin": 1, "S²": 0.75, "highest_filled_level_eV": -2.95, "dipole_D": -0.99, "starts_tried": 6}, {"distance_Å": 1.2, "screening": 0.00381, "electrons": "33 σ, 36 π, 16 δ, 4 φ", "spin": 1, "S²": 0.75, "highest_filled_level_eV": -3.86, "dipole_D": 0.33, "starts_tried": 8}, {"distance_Å": 1.3, "screening": 0.00234, "electrons": "33 σ, 36 π, 16 δ, 4 φ", "spin": 1, "S²": 0.76, "highest_filled_level_eV": -4.73, "dipole_D": 1.26, "starts_tried": 8}, {"distance_Å": 1.4, "screening": 0.00129, "electrons": "33 σ, 36 π, 16 δ, 4 φ", "spin": 1, "S²": 0.76, "highest_filled_level_eV": -5.45, "dipole_D": 1.91, "starts_tried": 8}, {"distance_Å": 1.5, "screening": 0.000565, "electrons": "33 σ, 36 π, 16 δ, 4 φ", "spin": 1, "S²": 0.76, "highest_filled_level_eV": -6.01, "dipole_D": 2.41, "starts_tried": 8}, {"distance_Å": 1.6, "screening": 7.8e-05, "electrons": "33 σ, 36 π, 16 δ, 4 φ", "spin": 1, "S²": 0.76, "highest_filled_level_eV": -6.45, "dipole_D": 2.83, "starts_tried": 8}, {"distance_Å": 1.8, "screening": -0.000414, "electrons": "33 σ, 36 π, 16 δ, 4 φ", "spin": 1, "S²": 0.8, "highest_filled_level_eV": -5.95, "dipole_D": 3.58, "next_configuration_eV": 0.48, "starts_tried": 14}, {"distance_Å": 2.0, "screening": -0.000547, "electrons": "34 σ, 35 π, 16 δ, 4 φ", "spin": 1, "S²": 0.86, "highest_filled_level_eV": -5.41, "dipole_D": 3.62, "next_configuration_eV": 0.08, "starts_tried": 24}]}, "convergence_with_the_basis": [{"distance_Å": 0.35, "r²SCAN_eV": {"double_zeta": 2494.9, "triple_zeta": 2478.7, "quadruple_zeta": 2477.0}, "triple_over_quadruple_in_%": 0.1}, {"distance_Å": 0.7, "r²SCAN_eV": {"double_zeta": 309.2, "triple_zeta": 303.0, "quadruple_zeta": 302.1}, "triple_over_quadruple_in_%": 0.3}, {"distance_Å": 1.2, "r²SCAN_eV": {"double_zeta": 26.9, "triple_zeta": 26.21, "quadruple_zeta": 26.13}, "triple_over_quadruple_in_%": 0.3}, {"distance_Å": 1.5, "r²SCAN_eV": {"double_zeta": 3.304, "triple_zeta": 3.114, "quadruple_zeta": 3.094}, "triple_over_quadruple_in_%": 0.6}], "against_VASP": {"about": "How close VASP's PAW files can come. These are other runs than those above: r²SCAN without spin and with Fermi smearing of 0.3 eV, for the pair and its atoms, so that both codes treat spin and occupations alike. The values are free energies. VASP had its PBE-made files, a cubic box of 11 Å and the stated cutoff. Its error is against PySCF with all electrons, and includes those of its frozen cores, its overlapping spheres, its cutoff and its box, and that of PySCF's basis. The box's reached 3.5% in tests with Cs, at 3 eV. VASP's error is given as a percentage only where the all-electron repulsion is over 3 eV. A null is a run that didn't converge or finish, as VASP's may not where its spheres overlap far.", "values": [{"distance_Å": 0.8, "all_electrons_eV": 179.9, "VASP_eV": {"N and Pb at 400 eV": 98.85, "N and Pb_d at 400 eV": 175.9, "N_h_GW and Pb_sv_GW at 900 eV": 194.1}, "error_in_%": {"N and Pb at 400 eV": -45.1, "N and Pb_d at 400 eV": -2.3, "N_h_GW and Pb_sv_GW at 900 eV": 7.9}}, {"distance_Å": 0.9, "all_electrons_eV": 110.3, "VASP_eV": {"N and Pb at 400 eV": 69.06, "N and Pb_d at 400 eV": 112.0, "N_h_GW and Pb_sv_GW at 900 eV": 118.4}, "error_in_%": {"N and Pb at 400 eV": -37.4, "N and Pb_d at 400 eV": 1.5, "N_h_GW and Pb_sv_GW at 900 eV": 7.3}}, {"distance_Å": 1.0, "all_electrons_eV": 67.84, "VASP_eV": {"N and Pb at 400 eV": 47.29, "N and Pb_d at 400 eV": 69.28, "N_h_GW and Pb_sv_GW at 900 eV": 71.76}, "error_in_%": {"N and Pb at 400 eV": -30.3, "N and Pb_d at 400 eV": 2.1, "N_h_GW and Pb_sv_GW at 900 eV": 5.8}}, {"distance_Å": 1.1, "all_electrons_eV": 40.79, "VASP_eV": {"N and Pb at 400 eV": 31.3, "N and Pb_d at 400 eV": 41.02, "N_h_GW and Pb_sv_GW at 900 eV": 42.67}, "error_in_%": {"N and Pb at 400 eV": -23.3, "N and Pb_d at 400 eV": 0.6, "N_h_GW and Pb_sv_GW at 900 eV": 4.6}}, {"distance_Å": 1.2, "all_electrons_eV": 23.25, "VASP_eV": {"N and Pb at 400 eV": 19.55, "N and Pb_d at 400 eV": 22.84, "N_h_GW and Pb_sv_GW at 900 eV": 24.09}, "error_in_%": {"N and Pb at 400 eV": -15.9, "N and Pb_d at 400 eV": -1.8, "N_h_GW and Pb_sv_GW at 900 eV": 3.6}}, {"distance_Å": 1.3, "all_electrons_eV": 11.92, "VASP_eV": {"N and Pb at 400 eV": 11.01, "N and Pb_d at 400 eV": 11.43, "N_h_GW and Pb_sv_GW at 900 eV": 12.25}, "error_in_%": {"N and Pb at 400 eV": -7.6, "N and Pb_d at 400 eV": -4.1, "N_h_GW and Pb_sv_GW at 900 eV": 2.8}}, {"distance_Å": 1.4, "all_electrons_eV": 4.709, "VASP_eV": {"N and Pb at 400 eV": 4.96, "N and Pb_d at 400 eV": 4.377, "N_h_GW and Pb_sv_GW at 900 eV": 4.847}, "error_in_%": {"N and Pb at 400 eV": 5.3, "N and Pb_d at 400 eV": -7.0, "N_h_GW and Pb_sv_GW at 900 eV": 2.9}}, {"distance_Å": 1.5, "all_electrons_eV": 0.229, "VASP_eV": {"N and Pb at 400 eV": 0.831, "N and Pb_d at 400 eV": 0.074, "N_h_GW and Pb_sv_GW at 900 eV": 0.3}}, {"distance_Å": 1.6, "all_electrons_eV": -2.459, "VASP_eV": {"N and Pb at 400 eV": -1.857, "N and Pb_d at 400 eV": -2.498, "N_h_GW and Pb_sv_GW at 900 eV": -2.415}}, {"distance_Å": 1.8, "all_electrons_eV": -4.849, "VASP_eV": {"N and Pb at 400 eV": -4.5, "N and Pb_d at 400 eV": -4.818, "N_h_GW and Pb_sv_GW at 900 eV": -4.83}}, {"distance_Å": 2.0, "all_electrons_eV": -5.338, "VASP_eV": {"N and Pb at 400 eV": -5.2, "N and Pb_d at 400 eV": -5.316, "N_h_GW and Pb_sv_GW at 900 eV": -5.334}}]}, "notes_on_the_results": {"doubts": ["At 2 Å a coupled-cluster amplitude is over 0.25, so one determinant describes the pair poorly, and MP2 and CCSD(T) are less sure there."]}, "run_times": ["a free atom's levels in PySCF, in r²SCAN and then Hartree–Fock, to choose its frozen core, 2 runs (1 atoms): 2 to 9 s each on 16 vCPUs (AMD EPYC).", "all-electron runs of a free atom in PySCF: a search of its configurations in r²SCAN, and then LDA, PBE0, ωB97M-V, Hartree–Fock, MP2 and CCSD(T), 2 runs (1 atoms): 7 to 93 s each on 16 vCPUs (AMD EPYC).", "all-electron runs of the pair at each distance in PySCF: a search of its configurations in r²SCAN, and then LDA, PBE0, ωB97M-V, Hartree–Fock, MP2 and CCSD(T) (2 atoms): 2,203 s on 32 vCPUs (Intel Xeon).", "a search of the pair's configurations, in all-electron Hartree–Fock in PySCF (2 atoms): 2,190 s on 16 vCPUs (AMD EPYC).", "all-electron r²SCAN single points without spin in PySCF, of the pair and its atoms (2 atoms): 145 s on 16 vCPUs (Intel Xeon)."]}